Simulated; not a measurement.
{"material": "Ga(010) on MoSi₂(110) (molybdenum disilicide structure)", "family": "metal films on silicides and a germanide", "design": {"metal": "Ga(010)", "substrate": "MoSi2(110)"}, "interface": "Ga(010) on MoSi₂(110) (molybdenum disilicide structure)", "metal_structure": "α-gallium", "model": "A clean film on a clean face, at 0 K. It is strained to a common cell with at least six of its atoms to a layer, and never to a smaller one or a multiple of that, even where the two lattices match, so it usually meets the face at many different sites. The work of adhesion is the work to part them, or twice the metal's surface energy if that is less. The contact angle follows from it by the Young–Dupré equation.", "method": "r²SCAN+rVV10 with PAW at 450 eV, in the DFT code. The learned potential PET-MAD searched for the face's reconstruction and the film's placing, and DFT relaxed the lowest that it found, with the ceramic's lower half held and the film's outer layers rigid. There is no dipole correction. Each material's crystal and surface energy, and an insulator's band edges, were calculated once beforehand, and aren't among this design's timed runs.", "check_against_measurements": {"summary": "No measurement of wetting was found for these crystals, so the values are unchecked. On insulating oxides and halides, the same method's changes were 0.73 J/m² off, against 0.84 for predicting none.", "properties": {}}, "known_limit": "The work to part is the strained film's, while the metal's surface energy is the unstrained one. The contact angle, the cap on the work of adhesion and any interface energy therefore mix the two, and may be biased where the strain changes the film's area by over 5%, as it does in this cell. The size of that bias wasn't calculated.", "caution": "Some of these results are doubtful; see the notes after them.", "work_of_adhesion_J_per_m2": 2.3, "work_to_part_J_per_m2": 2.3, "work_to_part_before_sides_relax_J_per_m2": 2.52, "work_to_part_by_PET_MAD_J_per_m2": 2.05, "given_back_as_sides_relax_J_per_m2": {"film": 0.2, "ceramic": 0.02}, "contact_angle_degrees": 43, "metal_surface_energy_J_per_m2": 1.32, "ceramic_surface_energy_mean_of_both_faces_J_per_m2": 2.56, "first_layer_above_highest_ceramic_atom_angstrom": 2.21, "first_layer_to_nearest_ceramic_atom": {"Ga–Mo": {"least_angstrom": 2.58, "mean_angstrom": 2.74, "film_atoms": 10, "film_atoms_near_the_least": 10, "near_means_within_angstrom": 0.35}, "Ga–Si": {"least_angstrom": 2.57, "mean_angstrom": 2.7, "film_atoms": 10, "film_atoms_near_the_least": 9, "near_means_within_angstrom": 0.35}}, "in_the_top_angstrom_of_a_cell_of_the_bare_face": "2 Si and 1 Mo", "area_angstrom2": 105.9, "film_principal_strains": [0.0436, 0.0135], "angle_as_laid_between_film_shortest_in_plane_bond_and_face_shortest_repeat_degrees": 25.6, "k_mesh": [6, 1, 1], "crystals": ["MoSi₂ is indexed in I4/mmm, with a = 3.197 Å, c = 7.811 Å, as DFT relaxed it. It started from the Crystallography Open Database's entry 1010282, which PET-MAD relaxed first.", "Ga is indexed in Cmce, with a = 4.461 Å, b = 7.564 Å, c = 4.491 Å, as DFT relaxed it."], "structure_relaxed_by_PET_MAD": {"cell_angstrom": [[-2.265, 3.913, 0.0], [-20.282, -11.738, 0.0], [0.0, 0.0, 29.113]], "elements": ["Mo", "Mo", "Mo", "Mo", "Mo", "Mo", "Si", "Si", "Si", "Si", "Si", "Si", "Si", "Si", "Si", "Si", "Si", "Si", "Mo", "Mo", "Mo", "Mo", "Mo", "Mo", "Si", "Si", "Si", "Si", "Si", "Si", "Si", "Si", "Si", "Si", "Si", "Si", "Mo", "Mo", "Mo", "Mo", "Mo", "Mo", "Si", "Si", "Si", "Si", "Si", "Si", "Si", "Si", "Si", "Si", "Si", "Si", "Mo", "Mo", "Mo", "Mo", "Mo", "Mo", "Si", "Si", "Si", "Si", "Si", "Si", "Si", "Si", "Si", "Si", "Si", "Si", "Ga", "Ga", "Ga", "Ga", "Ga", "Ga", "Ga", "Ga", "Ga", "Ga", "Ga", "Ga", "Ga", "Ga", "Ga", "Ga", "Ga", "Ga", "Ga", "Ga", "Ga", "Ga", "Ga", "Ga", "Ga", "Ga", "Ga", "Ga", "Ga", "Ga", "Ga", "Ga", "Ga", "Ga", "Ga", "Ga", "Ga", "Ga", "Ga", "Ga", "Ga", "Ga", "Ga", "Ga", "Ga", "Ga", "Ga", "Ga", "Ga", "Ga", "Ga", "Ga", "Ga", "Ga", "Ga", "Ga", "Ga", "Ga", "Ga", "Ga"], "positions_angstrom": [[-14.652, -5.869, 5.577], [-12.404, -1.957, 5.577], [-7.891, -1.957, 5.577], [-5.643, 1.956, 5.577], [-21.412, -9.782, 5.577], [-19.164, -5.869, 5.577], [-12.384, -4.556, 5.5], [-10.136, -0.643, 5.5], [-5.623, -0.643, 5.5], [-3.375, 3.269, 5.5], [-19.145, -8.469, 5.5], [-16.897, -4.556, 5.5], [-16.922, -7.181, 5.5], [-12.41, -7.181, 5.5], [-10.161, -3.268, 5.5], [-5.649, -3.268, 5.5], [-3.401, 0.644, 5.5], [-19.17, -11.094, 5.5], [-18.034, -7.826, 7.746], [-13.521, -7.826, 7.746], [-11.273, -3.913, 7.746], [-6.761, -3.913, 7.746], [-4.513, -0.0, 7.746], [0.0, 0.0, 7.746], [-15.768, -6.514, 7.746], [-11.255, -6.514, 7.746], [-9.007, -2.601, 7.746], [-4.494, -2.601, 7.746], [-2.246, 1.312, 7.746], [-18.016, -10.427, 7.746], [-13.54, -5.225, 7.746], [-9.027, -5.225, 7.746], [-6.779, -1.312, 7.746], [-2.266, -1.312, 7.746], [-20.3, -9.137, 7.746], [-15.788, -9.137, 7.746], [-14.66, -5.866, 10.016], [-10.142, -5.865, 10.015], [-7.89, -1.962, 10.009], [-3.386, -1.952, 10.015], [-1.136, 1.965, 10.011], [-16.902, -9.786, 10.013], [-12.396, -4.552, 10.006], [-7.865, -4.559, 10.025], [-5.624, -0.641, 9.988], [-1.128, -0.635, 10.006], [-19.14, -8.469, 10.031], [-14.634, -8.467, 9.989], [-16.926, -7.188, 10.032], [-12.407, -7.168, 10.007], [-10.16, -3.269, 9.991], [-5.649, -3.276, 10.03], [-3.399, 0.66, 10.01], [-19.173, -11.09, 9.985], [-18.035, -7.827, 12.24], [-15.792, -3.913, 12.211], [-11.269, -3.912, 12.212], [-9.025, -0.005, 12.232], [-4.518, 0.007, 12.218], [-2.279, 3.929, 12.21], [-15.781, -6.494, 12.257], [-13.524, -2.607, 12.262], [-9.019, -2.623, 12.215], [-6.771, 1.334, 12.269], [-2.255, 1.331, 12.256], [-20.301, -6.535, 12.206], [-13.53, -5.219, 12.263], [-9.03, -5.206, 12.253], [-6.752, -1.31, 12.208], [-2.266, -1.301, 12.259], [-20.325, -9.099, 12.266], [-15.761, -9.131, 12.214], [-35.127, -16.107, 14.62], [-30.8, -14.207, 14.553], [-26.408, -11.733, 14.542], [-22.946, -8.658, 14.644], [-39.2, -18.027, 14.483], [-37.683, -15.529, 14.559], [-33.855, -12.799, 14.618], [-30.145, -10.251, 14.49], [-26.025, -8.078, 14.619], [-42.06, -18.032, 14.534], [-33.162, -14.903, 16.021], [-28.936, -12.247, 15.884], [-24.856, -9.952, 16.005], [-20.549, -8.199, 15.952], [-36.826, -17.694, 15.977], [-35.905, -13.838, 16.016], [-31.617, -12.134, 15.973], [-27.643, -9.833, 15.961], [-24.198, -6.7, 16.02], [-40.315, -16.142, 15.893], [-36.309, -14.381, 18.407], [-32.253, -12.034, 18.407], [-28.196, -9.686, 18.407], [-24.14, -7.338, 18.407], [-40.366, -16.729, 18.407], [-36.516, -17.112, 18.407], [-32.459, -14.765, 18.407], [-28.403, -12.417, 18.407], [-24.346, -10.069, 18.407], [-40.572, -19.46, 18.407], [-34.281, -13.207, 19.832], [-30.225, -10.86, 19.832], [-26.168, -8.512, 19.832], [-22.112, -6.164, 19.832], [-38.338, -15.555, 19.832], [-34.487, -15.938, 19.832], [-30.431, -13.591, 19.832], [-26.374, -11.243, 19.832], [-22.318, -8.895, 19.832], [-38.544, -18.286, 19.832], [-35.177, -16.338, 22.188], [-31.121, -13.99, 22.188], [-27.064, -11.642, 22.188], [-23.008, -9.295, 22.188], [-39.233, -18.685, 22.188], [-37.648, -15.156, 22.188], [-33.591, -12.808, 22.188], [-29.535, -10.46, 22.188], [-25.479, -8.113, 22.188], [-41.704, -17.504, 22.188], [-33.149, -15.164, 23.613], [-29.092, -12.816, 23.613], [-25.036, -10.468, 23.613], [-20.98, -8.121, 23.613], [-37.205, -17.512, 23.613], [-35.62, -13.982, 23.613], [-31.563, -11.634, 23.613], [-27.507, -9.287, 23.613], [-23.45, -6.939, 23.613], [-39.676, -16.33, 23.613]]}, "structure_relaxed_by_DFT": {"cell_angstrom": [[-2.265, 3.913, 0.0], [-20.282, -11.738, 0.0], [0.0, 0.0, 29.113]], "elements": ["Mo", "Mo", "Mo", "Mo", "Mo", "Mo", "Si", "Si", "Si", "Si", "Si", "Si", "Si", "Si", "Si", "Si", "Si", "Si", "Mo", "Mo", "Mo", "Mo", "Mo", "Mo", "Si", "Si", "Si", "Si", "Si", "Si", "Si", "Si", "Si", "Si", "Si", "Si", "Mo", "Mo", "Mo", "Mo", "Mo", "Mo", "Si", "Si", "Si", "Si", "Si", "Si", "Si", "Si", "Si", "Si", "Si", "Si", "Mo", "Mo", "Mo", "Mo", "Mo", "Mo", "Si", "Si", "Si", "Si", "Si", "Si", "Si", "Si", "Si", "Si", "Si", "Si", "Ga", "Ga", "Ga", "Ga", "Ga", "Ga", "Ga", "Ga", "Ga", "Ga", "Ga", "Ga", "Ga", "Ga", "Ga", "Ga", "Ga", "Ga", "Ga", "Ga", "Ga", "Ga", "Ga", "Ga", "Ga", "Ga", "Ga", "Ga", "Ga", "Ga", "Ga", "Ga", "Ga", "Ga", "Ga", "Ga", "Ga", "Ga", "Ga", "Ga", "Ga", "Ga", "Ga", "Ga", "Ga", "Ga", "Ga", "Ga", "Ga", "Ga", "Ga", "Ga", "Ga", "Ga", "Ga", "Ga", "Ga", "Ga", "Ga", "Ga"], "positions_angstrom": [[-14.652, -5.869, 5.577], [-12.404, -1.957, 5.577], [-7.891, -1.957, 5.577], [-5.643, 1.956, 5.577], [-21.412, -9.782, 5.577], [-19.164, -5.869, 5.577], [-12.384, -4.556, 5.5], [-10.136, -0.643, 5.5], [-5.623, -0.643, 5.5], [-3.375, 3.269, 5.5], [-19.145, -8.469, 5.5], [-16.897, -4.556, 5.5], [-16.922, -7.181, 5.5], [-12.41, -7.181, 5.5], [-10.161, -3.268, 5.5], [-5.649, -3.268, 5.5], [-3.401, 0.644, 5.5], [-19.17, -11.094, 5.5], [-18.034, -7.826, 7.746], [-13.521, -7.826, 7.746], [-11.273, -3.913, 7.746], [-6.761, -3.913, 7.746], [-4.513, 0.0, 7.746], [0.0, 0.0, 7.746], [-15.768, -6.514, 7.746], [-11.255, -6.514, 7.746], [-9.007, -2.601, 7.746], [-4.494, -2.601, 7.746], [-2.246, 1.312, 7.746], [-18.016, -10.427, 7.746], [-13.54, -5.225, 7.746], [-9.027, -5.225, 7.746], [-6.779, -1.312, 7.746], [-2.266, -1.312, 7.746], [-20.3, -9.137, 7.746], [-15.788, -9.137, 7.746], [-14.656, -5.874, 9.994], [-10.136, -5.871, 9.994], [-7.883, -1.976, 9.999], [-3.383, -1.961, 10.002], [-1.128, 1.961, 9.998], [-16.892, -9.797, 10.001], [-12.4, -4.562, 10.012], [-7.866, -4.574, 10.034], [-5.622, -0.655, 9.998], [-1.128, -0.644, 10.018], [-19.14, -8.483, 10.04], [-14.63, -8.479, 9.994], [-16.911, -7.195, 10.037], [-12.398, -7.171, 10.012], [-10.154, -3.279, 9.995], [-5.638, -3.285, 10.037], [-3.39, 0.654, 10.02], [-19.163, -11.097, 9.993], [-18.019, -7.84, 12.232], [-15.772, -3.916, 12.189], [-11.275, -3.928, 12.191], [-9.017, -0.027, 12.227], [-4.504, -0.003, 12.205], [-2.274, 3.916, 12.198], [-15.762, -6.498, 12.289], [-13.509, -2.621, 12.275], [-9.026, -2.66, 12.213], [-6.762, 1.32, 12.295], [-2.244, 1.319, 12.276], [-20.298, -6.563, 12.214], [-13.527, -5.24, 12.272], [-9.038, -5.223, 12.283], [-6.725, -1.328, 12.215], [-2.258, -1.322, 12.292], [-20.327, -9.112, 12.3], [-15.728, -9.143, 12.213], [-35.112, -16.008, 14.585], [-30.737, -14.204, 14.482], [-26.433, -11.751, 14.491], [-22.975, -8.638, 14.611], [-39.2, -17.996, 14.378], [-37.722, -15.626, 14.492], [-33.919, -12.772, 14.586], [-30.201, -10.198, 14.374], [-26.017, -8.101, 14.579], [-42.02, -18.036, 14.489], [-33.14, -14.831, 15.972], [-28.996, -12.172, 15.8], [-24.843, -9.96, 15.962], [-20.561, -8.24, 15.914], [-36.705, -17.71, 15.93], [-35.989, -13.8, 15.969], [-31.663, -12.191, 15.924], [-27.61, -9.834, 15.926], [-24.261, -6.669, 15.986], [-40.347, -16.088, 15.804], [-36.318, -14.367, 18.358], [-32.262, -12.02, 18.358], [-28.205, -9.672, 18.358], [-24.149, -7.324, 18.358], [-40.375, -16.715, 18.358], [-36.524, -17.098, 18.358], [-32.468, -14.751, 18.358], [-28.412, -12.403, 18.358], [-24.355, -10.055, 18.358], [-40.581, -19.446, 18.358], [-34.29, -13.194, 19.782], [-30.234, -10.846, 19.782], [-26.177, -8.498, 19.782], [-22.121, -6.15, 19.782], [-38.346, -15.541, 19.782], [-34.496, -15.925, 19.782], [-30.44, -13.577, 19.782], [-26.383, -11.229, 19.782], [-22.327, -8.882, 19.782], [-38.553, -18.272, 19.782], [-35.186, -16.324, 22.139], [-31.13, -13.976, 22.139], [-27.073, -11.628, 22.139], [-23.017, -9.281, 22.139], [-39.242, -18.671, 22.139], [-37.657, -15.142, 22.139], [-33.6, -12.794, 22.139], [-29.544, -10.447, 22.139], [-25.488, -8.099, 22.139], [-41.713, -17.49, 22.139], [-33.158, -15.15, 23.564], [-29.101, -12.802, 23.564], [-25.045, -10.455, 23.564], [-20.988, -8.107, 23.564], [-37.214, -17.498, 23.564], [-35.628, -13.968, 23.564], [-31.572, -11.62, 23.564], [-27.516, -9.273, 23.564], [-23.459, -6.925, 23.564], [-39.685, -16.316, 23.564]]}, "notes_on_the_results": {"warnings": ["The first layer's atoms have moved sideways against one another by 0.6 Å in rms, so that layer has turned or rearranged under the rest of the film, and the results are for that structure. In PET-MAD this placing takes 2.05 J/m² to part, against a median of 2.05 for all 16.", "Ga(010) is a costly face of α-Ga (1.32 J/m², against 0.75 for (100) by the same method), so it overstates how strongly gallium can hold."]}, "run_times": ["search of a film's placings with PET-MAD (132 atoms): 165 s on 16 vCPUs (AMD EPYC).", "r²SCAN+rVV10 relaxation of a slab, 5 runs (60 to 132 atoms): 63 to 622 s each on 16 vCPUs (AMD EPYC)."]}